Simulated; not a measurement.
{"material": "amorphous Sn₆₄Ga₂₇Mg₉ oxide", "nominal_atomic_percent": {"Ga": 9.73, "Mg": 3.24, "O": 63.96, "Sn": 23.06}, "how_its_cells_were_made": "The learned potential PET-MAD-S 1.6 cooled 6 melts of about 101 atoms (starting temperature 3400 to 4000 K) at 75 to 89 K/ps, with its pressure corrected to DFT's, to 45% of their starting temperature, and then to 300 K in a few ps. VASP, in r²SCAN+rVV10 without spin, then relaxed each glass's atoms and volume at 0 K. Springs kept the hot anions from pairing. So fast a quench leaves more disorder than a real glass has, and the composition may really crystallise or unmix.", "cell": "Number 1 of 6. One cell's values scatter about the glass's.", "atoms_in_the_cell": {"Ga": 10, "Mg": 3, "O": 64, "Sn": 23}, "structure": {"method": "A learned potential's quench, last relaxed in r²SCAN+rVV10 by our DFT code.", "cubic_cell_side_angstrom": 10.712, "positions_angstrom": {"Ga": [[5.75, 5.09, 2.16], [6.99, 4.34, 5.27], [9.4, 4.14, 7.85], [9.14, 9.77, 4.39], [3.95, 2.55, 5.81], [2.85, 1.87, 9.05], [5.3, 8.04, 0.98], [7.02, 7.77, 3.31], [3.3, 6.98, 7.63], [7.88, 10.71, 1.68]], "Mg": [[1.31, 9.98, 9.34], [9.31, 5.53, 2.98], [2.96, 10.23, 1.18]], "O": [[10.3, 8.89, 8.66], [9.07, 9.66, 0.54], [8.74, 6.94, 10.04], [0.19, 4.0, 6.68], [1.9, 5.44, 0.91], [8.12, 3.87, 9.36], [8.02, 5.03, 6.82], [6.44, 9.82, 5.21], [3.83, 2.55, 7.64], [9.48, 2.25, 7.74], [7.47, 7.92, 7.69], [4.95, 6.26, 0.92], [7.44, 6.38, 2.11], [4.41, 7.17, 6.04], [2.57, 6.08, 9.11], [9.66, 6.15, 4.83], [7.21, 1.14, 0.3], [4.35, 3.81, 1.57], [5.3, 4.2, 6.33], [1.03, 3.01, 1.9], [7.41, 2.59, 5.63], [3.55, 3.61, 4.28], [9.67, 4.71, 1.2], [10.18, 2.13, 10.6], [5.57, 8.73, 2.67], [2.56, 5.58, 6.36], [5.6, 10.28, 7.59], [6.97, 7.25, 5.1], [5.81, 5.13, 3.99], [2.28, 3.35, 10.06], [1.29, 1.09, 8.28], [10.59, 9.86, 3.23], [1.29, 7.92, 5.1], [9.3, 8.72, 5.85], [5.16, 1.32, 5.27], [1.02, 10.46, 0.58], [6.76, 1.09, 2.92], [10.55, 2.33, 4.58], [3.63, 9.84, 4.58], [1.94, 8.34, 7.96], [4.81, 2.35, 9.96], [5.12, 5.1, 9.25], [10.55, 7.03, 2.38], [3.2, 0.15, 9.7], [4.71, 8.0, 8.32], [0.71, 10.53, 5.82], [2.0, 8.67, 2.35], [1.82, 0.89, 3.01], [3.89, 8.83, 0.22], [6.46, 8.99, 10.42], [10.53, 6.72, 7.24], [6.79, 2.0, 8.09], [1.13, 4.94, 3.8], [3.56, 6.44, 3.32], [1.01, 8.0, 10.66], [8.21, 4.09, 3.76], [6.85, 3.95, 1.11], [8.23, 10.65, 8.56], [4.45, 0.66, 1.87], [2.15, 2.06, 5.61], [10.57, 4.99, 9.27], [8.11, 9.23, 2.97], [8.64, 0.55, 5.3], [9.17, 1.22, 2.37]], "Sn": [[8.58, 2.19, 4.04], [8.32, 8.84, 9.42], [0.66, 6.86, 9.16], [0.51, 3.97, 0.18], [1.75, 9.76, 4.13], [8.08, 5.26, 0.17], [0.7, 5.66, 5.64], [5.57, 2.2, 1.08], [0.42, 1.82, 6.6], [5.5, 3.46, 8.32], [4.8, 9.69, 9.36], [10.69, 8.78, 1.45], [0.26, 1.21, 1.62], [6.84, 0.81, 6.44], [8.55, 6.9, 6.3], [8.43, 1.73, 9.43], [5.19, 10.66, 3.7], [5.82, 8.45, 6.58], [1.79, 6.58, 2.57], [0.39, 8.78, 6.73], [4.08, 5.49, 4.97], [3.62, 4.94, 10.6], [1.7, 2.88, 3.81]]}}, "density": {"method": "The volume that VASP's r²SCAN+rVV10 gave after the learned potential's quench.", "known_error": "It was 4% from the measured density (root mean square) in 45 oxide glasses and dense films.", "g_per_cm3": 6.11}, "thermal_conductivity": {"method": "Calculated by the harmonic theory of Allen and Feldman, in r²SCAN+rVV10 without spin, by our plane-wave PAW DFT code. That relaxed the cell's atoms again at its volume, to 0.003 eV/Å, and found its force constants by perturbation theory, at 500 eV and Γ. They were interpolated to 4×4×4 wavevectors, with the long-ranged forces of the Born charges. A mode's diffusivity sums its couplings to the others by the heat flux, and we gave that sum's delta function a Gaussian's standard deviation of 1.1 meV, which is four spacings of the lower half of the modes. The modes have Bose–Einstein statistics, and the structure is frozen at every temperature. Anharmonicity, the long free paths of sound waves, any electrons' heat and a film's interfaces are left out.", "known_error": "It usually reads low, and it failed its check on films. For about 55 bulk oxide glasses at room temperature, it gave a median 0.8 of the measured value, and 0.65 to 1.1 for eight in ten. About a quarter of those were measured as diffusivities, which we multiplied by our own heat capacities. For 19 oxide and nitride films the median was 0.8 too, but that range was 0.5 to 1.6, and it predicted the changes between one laboratory's films no better than assuming none. In–Zn and In–Ga–Zn oxides read 0.45 to 0.75, and no oxide of Hf or Zr could be checked. Other temperatures are nearly unchecked, and the cold values can be much lower still, as Si₃N₄'s was at 100 K.", "at_300_k_w_per_m_k": 0.856, "along_x_y_and_z_at_300_k_w_per_m_k": [0.816, 0.847, 0.905], "by_temperature_w_per_m_k": {"100 K": 0.452, "150 K": 0.612, "200 K": 0.723, "250 K": 0.801, "300 K": 0.856, "400 K": 0.924, "500 K": 0.962, "600 K": 0.984}}, "dielectric_response": {"method": "Perturbation theory in r²SCAN+rVV10 by our DFT code, on a shifted 2×2×2 mesh, with the ions' part from the harmonic modes at Γ. One soft mode can dominate that part in a cell.", "known_error": "These weren't themselves checked against measurements. In 356 oxide cells both constants were a median 2% above those of a method in VASP, whose static constant erred by about 25% against measured oxides. That one was 1.6 to 1.8 times too high for five of nine films with much La or Zr, and only 0.4 to 0.6 of the four highest measured constants, those of Nb₂O₅, SrTa₂O₆, LaLuO₃ and a bismuth borate.", "electronic_dielectric_constant": 4.1, "static_dielectric_constant": 14.0, "mean_born_charges_e": {"Ga": 3.06, "Mg": 2.24, "O": -2.05, "Sn": 4.09}}, "run_times": ["r²SCAN+rVV10 relaxation, perturbation theory with a field and Allen–Feldman sums in our DFT code (100 atoms): 644 s on 16 vCPUs (AMD EPYC)."]}